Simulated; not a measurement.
{"formula": "VSb2", "space_group": "C2/m", "property": "relaxed structure and formation energy", "method": {"name": "r²SCAN", "program": "dft", "known_error": "On magnetic metals in our tests, it missed measured formation enthalpies by 0.08 eV per atom and volumes by 2% on average. Its competing phases and elements may have used any of our builds. Put on one zero, their energies agreed within 0.13 meV per atom in nine of ten, but about one magnetic run in fifty ended in another state."}, "notes": ["A learned potential took the relaxation's first steps, and DFT finished it. No distortion of lower symmetry was looked for, except any that an order of spins or orbitals brings, so the crystal may be unstable against one.", "The values with spin–orbit coupling rest on a further run, with no atom moved and the spins started along c. All the others leave it out.", "The hull is built from a list of measured and predicted phases of these elements, in the same method. Most of those were relaxed by a learned potential and then loosely by DFT, which in a few left the potential's cell as it was.", "In our tests the cohesive energies of 22 transition metals missed by 0.4 eV per atom on average, and a compound carries its elements' errors in proportion.", "The states at the Fermi level are averaged over about 0.1 eV.", "A label such as Sb1 counts that element's sites, in the structure's order.", "The formation energy is relative to bcc V and rhombohedral Sb."], "caution": "Some of these results are doubtful; see the notes after them.", "structure": {"cell": {"a": 10.068, "b": 3.597, "c": 8.104, "beta": 120.79}, "sites": [["V", "4i", 0.1507, 0, 0.1903], ["Sb", "4i", 0.1534, 0, 0.5423], ["Sb", "4i", 0.4054, 0, 0.1077]], "relaxed_in": "r²SCAN", "before_relaxation": {"source": "a calculated one from the Open Quantum Materials Database", "space_group": "C2/m", "cell": {"a": 10.101, "b": 3.597, "c": 8.084, "beta": 120.93}, "sites": [["V", "4i", 0.1489, 0, 0.1875], ["Sb", "4i", 0.1543, 0, 0.5443], ["Sb", "4i", 0.4063, 0, 0.1115]]}}, "values": {"formation_energy_eV_per_atom": -0.105, "energy_above_hull_meV_per_atom": 88, "cohesive_energy_eV_per_atom": 3.36, "band_gap_eV": 0.0, "states_at_fermi_level_per_eV_per_atom": 0.2, "unenhanced_sommerfeld_coefficient_mJ_per_K2_per_mol_of_atoms": 0.46, "density_g_per_cm3": 7.76, "volume_Å3_per_atom": 21.01, "magnetic_order": "antiferromagnetic", "kind_of_order_is_decided_in_this_method": true, "net_moment_μB_per_formula_unit": 0.0, "formation_energy_with_spin_orbit_eV_per_atom": -0.102, "band_gap_with_spin_orbit_eV": 0.0, "states_at_fermi_level_with_spin_orbit_per_eV_per_atom": 0.19, "dimensions_of_bonding": 3, "is_polar": false, "nearest_neighbours_Å": {"V–Sb": 2.73}, "neighbours": {"V": "8 Sb at 2.73 to 2.96 Å and 1 V at 3.02 Å", "Sb1": "3 V (2 at 2.73 and 1 at 2.84 Å) and 3 Sb (1 at 2.80 and 2 at 2.98 Å)", "Sb2": "5 V (2 at 2.83, 2 at 2.84 and 1 at 2.96 Å) and 3 Sb (1 at 3.17 and 2 at 3.24 Å)"}, "lowest_mixture_of_other_formulas": [{"formula": "V3Sb4", "space_group": "C2/m", "share_of_atoms": 0.778, "formation_energy_eV_per_atom": -0.247, "structure_is_from": "Alexandria"}, {"formula": "Sb", "share_of_atoms": 0.222}], "energy_above_that_mixture_meV_per_atom": 88}, "measured": ["Measured on VSb2 (I4/mcm): volume 20.18 Å³/atom (293 K, diffraction)."], "notes_on_the_results": {"notes": ["Another structure of this formula, one built by analogy with a form of CrSb₂, in space group Pnnm, lies 33 meV per atom below the crystal. That structure has a formation energy of −0.137 eV per atom and 23.8 Å³ per atom, and is listed with 6 atoms in its primitive cell. On its own mesh of k-points, that structure's gap is zero in r²SCAN (a full calculation may find another magnetic order, and a gap that differs by about 1 eV).", "Another structure of this formula, a measured one (COD 8100157) in space group I4/mcm, lies 18 meV per atom above the crystal.", "The relaxed crystal is itself among the listed phases, one built by analogy with a form of TaSb₂.", "Only some starts reach its moments, and DFT often gives such a metal moments that the real one lacks, so this one's may not be real.", "It has no gap, as the valence and conduction bands overlap, by at least 0.21 eV.", "With spin–orbit coupling it has no gap, as the valence and conduction bands overlap by at least 0.19 eV. Without it there is none, as they overlap by at least 0.21 eV. The two overlaps come from different k-points, so a change in them needn't all be the coupling's."]}, "run_times": {"relaxation_and_ground_state": ["The learned potential PET-OMat, first guess at the structure, which DFT may not use (6 atoms): 10 s on 4 vCPUs (AMD EPYC).", "r²SCAN single point, 9 runs (6 atoms): from 8 s (81 k-points, spin-polarised) to 43 s (384 k-points, spin-polarised, light settings) on 4 vCPUs (AMD EPYC), summing to 2.9 min.", "r²SCAN single point, 11 runs (12 atoms, spin-polarised): from 10 s (192 k-points, light settings) to 31 s (400 k-points) on 16 vCPUs, summing to 3.0 min.", "r²SCAN relaxation, 3 runs (6 steps): from 8 s (6 atoms, 300 k-points) to 31 s (12 atoms, 168 k-points, spin-polarised) on 16 vCPUs, summing to 49 s.", "r²SCAN single point with band energies, 3 runs (12 atoms, 400 k-points, spin-polarised): from 28 s (bands at 26 k-points) to 50 s (bands at 261 k-points) on 16 vCPUs (AMD EPYC), summing to 1.8 min.", "r²SCAN single point with density of states (12 atoms, 72 k-points, 576-point k-mesh for the density of states, spin-polarised): 24 s on 16 vCPUs (AMD EPYC).", "r²SCAN+SOC single point with density of states (12 atoms, 72 k-points, 576-point k-mesh for the density of states): 78 s on 16 vCPUs (AMD EPYC).", "r²SCAN+SOC single point with band energies (12 atoms, 72 k-points, bands at 15 k-points): 36 s on 16 vCPUs (AMD EPYC).", "Together these used 2.3 vCPU-hours."]}}